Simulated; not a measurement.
{"formula": "BiGa2Al(BO3)4", "space_group": "C2", "property": "spin–orbit splittings at the band edges", "method": {"name": "r²SCAN with spin–orbit coupling", "program": "dft", "known_error": "In our tests on 11 semiconductors with no atom heavier than tellurium, r²SCAN's split-off energies were typically 5% under the measured ones (in Carrier and Wei, arXiv:cond-mat/0403409), while its gaps are usually too narrow, and its spin splittings have had only one test against measurement (Sakano et al., arXiv:1205.3005)."}, "notes": ["The bands, and so the gap, were made self-consistent with spin–orbit coupling, with no atom moved.", "Coordinates of k are in the reciprocal axes of the conventional cell.", "The remaining notes are on the crystal's structure and ground state.", "With spin–orbit coupling a gap in r²SCAN is usually too narrow, so it needn't be nearer the real one than the gap without."], "structure": {"cell": {"a": 7.351, "b": 9.45, "c": 6.007, "beta": 113.42}, "sites": [["Bi", "2a", 0, -0.0005, 0], ["Ga", "4c", 0.2248, 0.2219, 0.5557], ["Al", "2a", 0, 0.554, 0], ["B", "2b", 0, 0.4998, 0.5], ["B", "2b", 0, 0.9442, 0.5], ["B", "4c", 0.222, 0.2776, 0.0556], ["O", "2b", 0, 0.0896, 0.5], ["O", "2b", 0, 0.3535, 0.5], ["O", "4c", 0.0672, 0.5717, 0.3461], ["O", "4c", 0.0919, 0.8763, 0.3731], ["O", "4c", 0.1719, 0.2013, 0.2169], ["O", "4c", 0.1975, 0.421, 0.0286], ["O", "4c", 0.1999, 0.7031, 0.0842]], "relaxed_in": "r²SCAN", "starting_structure": "a calculated one from the Materials Project"}, "values": {"r²SCAN_gap_without_the_coupling_eV": 4.57, "r²SCAN_gap_with_the_coupling_eV": 3.55, "valence_top_at": "near k = (0.72, 0, −0.64)", "conduction_bottom_at": "near k = (0.5, 0, 0.25)", "valence_spin_splitting_meV": 2, "conduction_spin_splitting_meV": 280}, "ground_state": {"method": "r²SCAN", "program": "dft", "energy_above_hull_meV_per_atom": 8, "magnetic_order": "none"}, "notes_on_the_results": {"notes": ["Without the coupling, the conduction edge at the zone-boundary point k = (0.5, 0.5, −0.5) has three levels within 975 meV. With it, the second pair of levels there lies 1.87 eV higher than the first, and the third 2.36 eV higher. The closest fit to one threefold level has a split-off energy of 1.97 eV. That doesn't count as a value, since levels so far apart may be unrelated, and fit by chance.", "Without the coupling, the valence edge isn't a threefold level that lies clear of the other bands, so it gets no split-off energy.", "Spins at the valence edge: the band's two branches lie 1.8 meV apart. The edge is a valley away from the k-points at which time reversal makes them meet, so it has no linear coefficient.", "Spins at the conduction edge: the band's two branches lie 275 meV apart, with their spins roughly along [1 0 1]. The edge is a valley away from the k-points at which time reversal makes them meet, so it has no linear coefficient. Of such points the band comes nearest to the edge at the zone-boundary point k = (0.5, 0.5, −0.5), 44 meV higher, near which its branches part by 2αk, with α of 0.48 eV Å roughly along [1 0 1], 0.08 roughly along [2 3 −3], and next to nothing at right angles to both.", "The remaining notes are on the crystal's structure and ground state.", "Without spin–orbit coupling, a wide gap in r²SCAN of an oxide of Bi is typically within about 10% of the measured edge of absorption."]}, "run_times": {"this_property": ["r²SCAN+SOC single point with band energies (20 atoms, 45 k-points, with a search for the band edges over many further k-points): 56 s on 16 vCPUs (AMD EPYC)."]}}